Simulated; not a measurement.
{"formula": "Ta9VO25", "space_group": "I-4", "property": "orbital make-up of the electronic states", "method": {"name": "r²SCAN, with Löwdin's projections of the states", "program": "our DFT code", "known_error": "In our tests on 61 crystals, our DFT code and VASP agreed within 0.05 eV on a centre and 1 point on a share nine times in ten, but another choice of orbitals often changes a share by 10 to 60% of itself, and typically moves a centre by 0.1 eV, or by 0.3 for an early metal's d and 0.7 for a metal's p."}, "notes": ["Our DFT code projects the states on free atoms' orbitals, made orthogonal by Löwdin's method, and our own script averages over energy, so counts and shares are approximate.", "A shell's centre is the mean energy of the middle 80% of its filled states, over all its element's atoms, and its marks are the means around their 10% and 90% points. Its count includes its share of the bonds, so a formally empty shell has one too.", "What a shell has below the lowest energy that is counted, as in the 2s bands of N, O and F, is left out, so its count can be short.", "Energies are from the valence-band top, and states are counted down to −12 eV. A shell may have gaps between its marks, so its centre is a mean and needn't be a level. Weight in a distant band can pull a mark far out, and the centre too.", "The shares of the highest filled and the lowest empty state are means over any states that are degenerate with them. Those within 0.3 eV can differ, since a flatter band nearby can outweigh that state.", "The rest of the states lies in shells that aren't named, such as most elements' outer s, or in no orbital, as between the atoms. Most metals' empty p shells aren't projected on, so their neighbours' counts and shares take in part of that weight.", "These states are calculated without spin–orbit coupling, which would split Ta 5d.", "The remaining notes are on the crystal's structure and ground state.", "In our tests on thirteen oxides of pentavalent V, the gap in r²SCAN was from 13% narrower than the measured one to 30% wider, and more often wider."], "values": {"filled_shells": {"Ta 5d": {"electrons_per_atom": 2.3, "centre_eV": -3.79, "lower_mark_eV": -5.4, "upper_mark_eV": -1.8}, "V 3d": {"electrons_per_atom": 2.9, "centre_eV": -3.27, "lower_mark_eV": -4.7, "upper_mark_eV": -1.5}, "O 2p": {"electrons_per_atom": 4.9, "centre_eV": -2.48, "lower_mark_eV": -5.0, "upper_mark_eV": -0.6}}, "shares_within_0.3_eV_of_the_valence_band_top_percent": {"O 2p": 98, "the rest": 1}, "shares_within_0.3_eV_of_the_conduction_band_bottom_percent": {"Ta 5d": 50, "V 3d": 37, "O 2p": 12, "the rest": 1}, "shares_of_the_highest_filled_state_percent": {"O 2p": 98, "the rest": 1}, "shares_of_the_lowest_empty_state_percent": {"Ta 5d": 56, "V 3d": 34, "O 2p": 9, "the rest": 1}}, "structure": {"cell": {"a": 15.733, "c": 3.828}, "sites": [["Ta", "2a", 0, 0, 0], ["Ta", "8g", 0.1033, 0.2201, 0.9982], ["Ta", "8g", 0.1184, 0.6764, 0.997], ["V", "2c", 0, 0.5, 0.25], ["O", "2b", 0, 0, 0.5], ["O", "8g", 0.0113, 0.7211, 0.9953], ["O", "8g", 0.0521, 0.1157, 0], ["O", "8g", 0.0562, 0.4274, 0.4887], ["O", "8g", 0.1128, 0.2524, 0.4973], ["O", "8g", 0.1475, 0.6585, 0.5023], ["O", "8g", 0.1766, 0.7833, 0.0066]], "relaxed_in": "r²SCAN", "starting_structure": "a calculated one from the Materials Project"}, "ground_state": {"method": "r²SCAN", "program": "our DFT code", "energy_above_hull_meV_per_atom": 0, "magnetic_order": "none"}, "run_times": {"this_property": ["Our DFT code, r²SCAN single point with density of states (35 atoms, 7×7×7 k-mesh, 15×15×15 k-mesh for the density of states): 11 min on 16 vCPUs (Intel Xeon)."]}}